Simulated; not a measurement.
{"formula": "ZrSe2S", "space_group": "P2_1/m", "property": "Seebeck coefficient against doping and temperature", "of": {"carriers": "electrons"}, "method": {"name": "Boltzmann equation at a constant relaxation time, on r²SCAN's bands with spin–orbit coupling and without rVV10", "program": "The DFT code and BoltzTraP2 26.3.1", "known_error": "In our tests on 18 doped crystals with gaps under 1 eV in r²SCAN, it missed 76 measured coefficients by 24 μV/K in the median, and nine in ten by under 100. Our checks add no k-points between the lines that a note describes, so a value can occasionally be off by several times what they show, above all where many bands cross near an edge, as in a supercell."}, "notes": ["Each mass is that of one parabolic band with as many electrons and the same conductivity or Seebeck coefficient. Those are of the electrons alone, and count the undoped crystal's own among them.", "While one sign of carrier conducts, the coefficient depends on how the relaxation time changes with energy, and not on its length. The second set of values has scattering in proportion to the density of states, which in doped crystals missed measurements by more, nearly always falling short, and sometimes had the wrong sign.", "Doping only moves the Fermi level in the static crystal's bands, which is crude at 10²¹ per cm³. Phonon drag and polarons are left out, and whether the crystal can be so doped or so heated isn't calculated."], "caution": "Some of these results are doubtful; see the notes after them.", "values": {"net_doping_per_cm3": [1e+18, 1e+19, 1e+20, 1e+21], "seebeck_coefficient_microvolt_per_K": {"300 K": [-539, -343, -161, -50], "600 K": [-622, -432, -239, -94], "900 K": [-430, -464, -293, -126]}, "seebeck_coefficient_with_scattering_by_density_of_states_microvolt_per_K": {"300 K": [-477, -284, -130, -6], "600 K": [-579, -384, -197, -41], "900 K": [-479, -422, -239, -77]}, "seebeck_coefficient_by_axis_microvolt_per_K": {"best conducting": {"300 K": [-541, -345, -163, -51], "600 K": [-629, -434, -240, -94], "900 K": [-562, -481, -294, -125]}, "second": {"300 K": [-466, -269, -157, -29], "600 K": [-421, -420, -228, -98], "900 K": [502, -20, -294, -174]}, "third": {"300 K": [-538, -342, -83, -38], "600 K": [-516, -345, -155, -54], "900 K": [16, -306, -209, -72]}}, "conductivity_over_relaxation_time_1e18_per_ohm_m_s": {"300 K": [0.084, 0.84, 8.3, 85], "600 K": [0.086, 0.84, 8.4, 84], "900 K": [0.33, 0.91, 8.3, 82]}, "conductivity_over_relaxation_time_by_axis_1e18_per_ohm_m_s": {"best conducting": {"300 K": [0.24, 2.4, 24, 250], "600 K": [0.25, 2.4, 24, 250], "900 K": [0.87, 2.6, 24, 240]}, "second": {"300 K": [0.0071, 0.068, 0.55, 4.4], "600 K": [0.0061, 0.053, 0.53, 4.4], "900 K": [0.12, 0.088, 0.52, 5.1]}, "third": {"300 K": [0.0056, 0.056, 0.43, 1.4], "600 K": [0.0038, 0.036, 0.29, 1.2], "900 K": [0.015, 0.028, 0.21, 1.1]}}, "undoped_seebeck_coefficient_microvolt_per_K": {"600 K": -535, "900 K": -394}, "undoped_seebeck_coefficient_with_scattering_by_density_of_states_microvolt_per_K": {"600 K": -678, "900 K": -477}, "undoped_seebeck_coefficient_by_axis_microvolt_per_K": {"best conducting": {"600 K": -770, "900 K": -571}, "second": {"600 K": 705, "900 K": 538}, "third": {"600 K": 31, "900 K": 96}}, "undoped_conductivity_over_relaxation_time_1e18_per_ohm_m_s": {"600 K": 0.014, "900 K": 0.3}, "undoped_conductivity_over_relaxation_time_by_axis_1e18_per_ohm_m_s": {"best conducting": {"600 K": 0.034, "900 K": 0.74}, "second": {"600 K": 0.006, "900 K": 0.13}, "third": {"600 K": 0.00097, "900 K": 0.015}}, "undoped_carriers_of_each_sign_per_cm3": {"600 K": 1.4e+17, "900 K": 3e+18}, "fermi_level_above_the_conduction_band_bottom_eV": {"300 K": [-0.09, -0.03, 0.05, 0.26], "600 K": [-0.24, -0.12, 0.01, 0.25], "900 K": [-0.32, -0.23, -0.05, 0.22]}, "conductivity_mass_in_electron_masses": {"300 K": [0.34, 0.34, 0.34, 0.33], "600 K": [0.34, 0.34, 0.34, 0.34], "900 K": [0.34, 0.34, 0.34, 0.34]}, "seebeck_mass_in_electron_masses": {"300 K": [1.4, 1.4, 1.5, 1.7], "600 K": [1.4, 1.4, 1.4, 1.7], "900 K": [1.5, 1.5, 1.5, 1.6]}, "highest_power_factor_over_relaxation_time_1e10_W_per_m_K2_s": {"300 K": 22, "600 K": 74, "900 K": 130}, "doping_at_that_power_factor_per_cm3": {"300 K": 1e+20, "600 K": 1e+21, "900 K": 1e+21}, "seebeck_coefficient_at_that_power_factor_microvolt_per_K": {"300 K": -142, "600 K": -94, "900 K": -126}, "with_a_coefficient_of_at_least_100_microvolt_per_K": {"highest_power_factor_over_relaxation_time_1e10_W_per_m_K2_s": {"600 K": 71}, "doping_at_that_power_factor_per_cm3": {"600 K": 8e+20}, "seebeck_coefficient_at_that_power_factor_microvolt_per_K": {"600 K": -101}}, "gap_of_these_bands_eV": 0.77}, "structure": {"cell": {"a": 5.288, "b": 3.709, "c": 9.36, "beta": 97.61}, "sites": [["Zr", "2e", 0.2167, 0.25, 0.3536], ["Se", "2e", 0.0512, 0.25, 0.8226], ["Se", "2e", 0.6108, 0.25, 0.8305], ["S", "2e", 0.7375, 0.25, 0.4497]], "relaxed_in": "r²SCAN+rVV10", "starting_structure": "a calculated one from the Open Quantum Materials Database"}, "ground_state": {"method": "r²SCAN+rVV10", "program": "dft", "energy_above_hull_meV_per_atom": 0, "magnetic_order": "none"}, "notes_on_the_results": {"notes": ["The undoped crystal's own electrons and holes change the coefficient by 10 μV/K or more up to 10¹⁹ per cm³ at 900 K, and the second set's often at heavier doping and lower temperature too. Those values hang on the gap, and on giving electrons and holes the same relaxation time. r²SCAN usually makes a gap too narrow. HSE06 gives these bands a gap of 1.25 eV.", "The bands have a gap of 0.77 eV, against a gap of 0.81 eV without spin–orbit coupling.", "Within 0.3 eV of their bottom, the conduction bands have minima at the zone-boundary point k = (0.5, 0, 0) (one valley) and at the zone-boundary point k = (0.5, 0, −0.5) (one valley, 0.20 eV higher). Here k is in the reciprocal axes of the conventional cell. Valleys with a barrier of under 15 meV between them count as one. Where two bands cross, the interpolation can make the crossing look like a valley.", "The sums count the calculated bands' states within 1.2 eV of the band edges, with BoltzTraP2's limit on the Fermi function's argument (fd._FD_XMAX) set to 60. For the second set, our script finds the mean squared velocity at each energy in bins of 0.005 meV, on up to eight randomly shifted k-meshes.", "BoltzTraP2 interpolated the bands from 1,327 k-points that symmetry leaves distinct, and misses further points near the edges by about 1 meV. The crystal's lattice planes lie up to 9.3 Å apart, so each k-point near a band edge was put on a line of 12 across the zone, at right angles to those planes. As a check, the sums were repeated with lines of half as many, and with a Fourier series that is smoother from one line to the next, each time with other random shifts. That changes the given tables of Seebeck coefficients and conductivities by 2% or less, with a coefficient's size taken as at least 86 μV/K and at most 500.", "The undoped values hang on the gap, and the coefficient above all on the assumption that electrons and holes have the same relaxation time. At 300 K so few carriers cross the gap that they aren't given.", "The values without an axis are for grains of all orientations side by side. In so low a symmetry the axes are the conductivity's principal ones, which are found anew at each doping and temperature. It can conduct under 5% as well along the second and along the third as it does at best, so the coefficient there is of little use, and a few carriers of the other sign can set it.", "The highest power factor is sought among the dopings of 10¹⁷ to 10²¹ per cm³ that give the coefficient the carriers' own sign, and leave the Fermi level within 0.5 eV of the gap. At 600 and 900 K it is still rising at one of those limits. At 600 K its coefficient is under 100 μV/K in size, so the carriers' own conduction of heat would leave a poor thermoelectric.", "The remaining notes are on the crystal's structure and ground state.", "At its size, the gap in r²SCAN+rVV10 is typically 20 to 40% too narrow, by our tests, and can be under half the real one."]}, "run_times": {"this_property": ["r²SCAN single point, 2 runs (8 atoms): 6 s (48 k-points) and 12 s (210 k-points) on 4 vCPUs (Intel Xeon).", "r²SCAN single point with band energies, 3 runs (8 atoms, 48 k-points): from 5 s (bands at 10 k-points) to 11 s (bands at 114 k-points) on 4 vCPUs (AMD EPYC), summing to 22 s.", "r²SCAN+SOC single point with band energies, 4 runs (8 atoms, 48 k-points): from 11 s (bands at 66 k-points) to 37 s (bands at 280 k-points) on 16 vCPUs (AMD EPYC), summing to 1.7 min.", "r²SCAN+SOC single point with band energies, 3 runs (8 atoms, 48 k-points): from 2.5 min to 5.1 min (both of those: bands at 219 k-points) on 4 vCPUs (Intel Xeon), summing to 12 min.", "BoltzTraP2, band interpolation and Boltzmann transport, 3 runs (8 atoms, 11 bands): from 43 s to 91 s (both of those: 1,327 irreducible k-points) on 4 vCPUs (AMD EPYC), summing to 3.5 min.", "BoltzTraP2, band interpolation and search for valleys (8 atoms, 11 bands, 675 irreducible k-points): 25 s on 4 vCPUs (AMD EPYC).", "Together these used 95 vCPU-minutes."]}}